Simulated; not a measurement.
{"formula": "Y4IrGe3", "space_group": "Pmm2", "property": "electric field gradients and quadrupole couplings", "method": {"name": "r²SCAN", "program": "our DFT code", "known_error": "These runs use's own PAW data, which differ from the ground state's."}, "notes": ["The gradients are for atoms at rest. Vzz is the tensor's principal value of largest size. A coupling is the size of eQVzz/h, for the isotope's tabulated quadrupole moment Q (Stone, IAEA, INDC(NDS)-0833, 2021). A site's number counts its element's sites in the structure's order.", "Spin–orbit coupling is left out, which can move the gradients at and beside Ir. In our tests it moved some heavy elements' by next to nothing, and Bi's in Bi₂Se₃ by over half."], "caution": "Some of these results are doubtful; see the notes after them.", "values": {"sites": {"Y1": {"Vzz_1e21_V_per_m2": -4.27, "asymmetry": 0.17}, "Y2": {"Vzz_1e21_V_per_m2": 2.47, "asymmetry": 0.02}, "Y3": {"Vzz_1e21_V_per_m2": -0.69, "asymmetry": 0.13}, "Y4": {"Vzz_1e21_V_per_m2": 5.39, "asymmetry": 0.74}, "Ir": {"Vzz_1e21_V_per_m2": 20.8, "asymmetry": 0.8, "Vzz_axis": "along b", "isotope": "191Ir", "quadrupole_coupling_size_MHz": 411, "highest_NQR_line_MHz": 227}, "Ge1": {"Vzz_1e21_V_per_m2": -11.2, "asymmetry": 0.08, "isotope": "73Ge", "quadrupole_coupling_size_MHz": 52.9, "highest_NQR_line_MHz": 8.82}, "Ge2": {"Vzz_1e21_V_per_m2": -3.49, "asymmetry": 0.54, "isotope": "73Ge", "quadrupole_coupling_size_MHz": 16.6, "highest_NQR_line_MHz": 2.69}, "Ge3": {"Vzz_1e21_V_per_m2": -11.4, "asymmetry": 0.33, "isotope": "73Ge", "quadrupole_coupling_size_MHz": 53.9, "highest_NQR_line_MHz": 8.9}}}, "structure": {"cell": {"a": 3.998, "b": 4.197, "c": 10.755}, "sites": [["Y", "1a", 0, 0, 0], ["Y", "1b", 0, 0.5, 0.4867], ["Y", "1c", 0.5, 0, 0.7125], ["Y", "1d", 0.5, 0.5, 0.2175], ["Ir", "1a", 0, 0, 0.274], ["Ge", "1b", 0, 0.5, 0.7687], ["Ge", "1c", 0.5, 0, 0.4322], ["Ge", "1d", 0.5, 0.5, 0.9305]], "relaxed_in": "r²SCAN", "starting_structure": "a calculated one from the Alexandria database"}, "ground_state": {"method": "r²SCAN", "program": "our DFT code", "energy_above_hull_meV_per_atom": 64, "magnetic_order": "none"}, "repeats": [{"of": "a calculation of field gradients", "report": ["Electric field gradients at Ir, by VASP in r²SCAN, for the crystal at rest. Vzz is the tensor's principal value of largest size, in 10²¹ V/m², and η its asymmetry. C_Q is the size of eQVzz/h, for ¹⁹¹Ir, which has spin 3/2 and Q = +816 mb. Every atom is held where it was in our DFT code's calculation of the field gradients.", "Ir: Vzz = +25.9 along b and η = 0.77, so ¹⁹¹Ir has C_Q = 511 MHz and its NQR line at 279 MHz.", "Vzz at other sites: Y1 −4.14, Y2 +2.25, Y3 −0.75, Y4 +5.06, Ge1 −10.5, Ge2 −3.49, Ge3 −10.7.", "Spin–orbit coupling is left out, which can move the gradients at and beside Ir.", "The number of sites follows from the structure, which the repeat holds, so it isn't checked.", "In our repeats of about 150 crystals, VASP's gradients of over 10²¹ V/m² at Os to Hg differed in size from those of our DFT code by a median 19%, and were the larger four times in five."]}], "notes_on_the_results": {"notes": ["By Löwdin's projections in our DFT code, Ir's d orbitals hold 8.11 electrons, and dxy + dx²−y² − (dxz + dyz)/2 − dz² is −0.13, with z along the axis of Vzz. These counts move charge from anions to cations, so they compare only between sites with like neighbours, and to about 0.03 electron. A positive imbalance makes Vzz more positive, but uneven p orbitals, which aren't counted, often outweigh it.", "The gradient at Ir is less sure than the known error says.", "At Y1, Y2, Y3, Y4, Ge1, Ge2 and Ge3, a coarser mesh of k-points may change the gradient by up to a quarter, or by 0.04 × 10²¹ V/m² where it is small.", "Where the asymmetry is near 1, Vzz's sign and axis say little."]}, "run_times": {"this_property": ["Our DFT code, r²SCAN single point with electric field gradients (8 atoms, 2,250 k-points): 14 min on 4 vCPUs (Intel Xeon).", "Our DFT code, r²SCAN single point with electric field gradients on a coarser k-mesh as a check (8 atoms, 1,040 k-points): 2.2 min on 4 vCPUs (Intel Xeon).", "Our DFT code, r²SCAN single point (8 atoms, 486 k-points): 36 s on 4 vCPUs (AMD EPYC).", "Together these used 68 vCPU-minutes."]}}